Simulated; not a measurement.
{"formula": "Sr2Cu2CoAlO7", "space_group": "Ima2", "property": "magnetic ground state among collinear orders", "method": {"name": "r²SCAN+U (U = 2.3 eV on Co)", "program": "dft", "known_error": "On oxides and halides with a U in our tests, it told rightly whether a magnet has a net moment or is an antiferromagnet in 158 of 184, missed measured ordered moments by 0.3 μB on average, and gave an order to 10 of 11 that really have none. Its competing phases and elements may have used any of our builds. Put on one zero, their energies agreed within 0.13 meV per atom in nine of ten, but about one magnetic run in fifty ended in another state."}, "notes": ["The moments are spins alone, and a site's is that within a sphere whose radius is about 0.4 of its atom's shortest bond.", "A label such as O4 counts that element's sites, in the structure's order.", "r²SCAN binds monovalent Cu in oxides too weakly against divalent Cu and the metal, by about 0.1 eV for each Cu atom in our test against measurement. So it makes Cu₂O unstable against CuO and Cu, though the real one is stable."], "caution": "Some of these results are doubtful; see the notes after them.", "structure": {"cell": {"a": 22.695, "b": 5.323, "c": 5.274}, "sites": [["Sr", "8c", 0.1498, 0.0096, 0], ["Cu", "8c", 0.0596, 0.5006, 0.0069], ["Co", "4b", 0.25, 0.5609, 0.9636], ["Al", "4a", 0, 0, 0.0064], ["O", "4b", 0.25, 0.6064, 0.6034], ["O", "8c", 0.0542, 0.1786, 0.1856], ["O", "8c", 0.0548, 0.6777, 0.3298], ["O", "8c", 0.1725, 0.0242, 0.5145]], "relaxed_in": "r²SCAN+U (U = 2.3 eV on Co)", "starting_structure": "a calculated one from the Materials Project"}, "values": {"magnetic_order": "antiferromagnetic", "kind_of_order_is_decided_in_this_method": true, "net_moment_μB_per_formula_unit": 0.0, "site_moments_μB": {"Cu": [0.55, -0.55], "Co": [2.76, -2.76], "O4": [0.22, -0.22]}, "list_of_orders": [{"order": "the ground state's order (spins opposed in all of the Co–Co pairs at 3.30 Å, all at 4.24 Å and all at 11.41 Å)", "energy_meV_per_magnetic_atom": -90}, {"order": "spins opposed in all of the Co–Co pairs at 3.30 Å, all at 4.24 Å and none at 11.41 Å", "energy_meV_per_magnetic_atom": -87}, {"order": "parallel spins on Co with Cu opposed", "energy_meV_per_magnetic_atom": -85}, {"order": "spins opposed in none of the Co–Co pairs at 3.30 Å, all at 4.24 Å and half at 11.41 Å", "energy_meV_per_magnetic_atom": -43}, {"order": "parallel spins (no moment on Cu)", "energy_meV_per_magnetic_atom": 0}]}, "ground_state": {"method": "r²SCAN+U", "program": "dft", "energy_above_hull_meV_per_atom": 87}, "notes_on_the_results": {"notes": ["By their coarse meshes of k-points, the list's energies can be several meV off.", "One compound that might be among its lowest competing phases, Cu₅Co₁₉O₃₂ (structure by analogy, space group R3m, with 56 atoms in its primitive cell), went uncalculated, so the energy above the hull may be too low.", "Spins are opposed in all of the Cu–Cu pairs at 2.71 Å and in all of the Co–Co pairs at 3.32 Å. The pairs that O bridges at over 140° are Cu–O–Cu at 3.75 Å (147°), all opposed; and Co–O–Cu at 4.34 Å (160°), all parallel.", "This is the lowest state found from 23 collinear starts. The list's distances and energies, per Cu or Co atom, are from rougher runs with fewer k-points, on the structure relaxed from parallel spins. With the two compared states relaxed and with the full k-points, this state lies 6.8 meV per Cu or Co atom below the state whose large Co spins are parallel. The list leaves out further states, from −85 up. In the list, the state at 0 is a metal.", "The electrons with a U may settle in several states, and this is the lowest that a search found in this cell.", "The crystal has moments on Cu, which has no U, and in our tests on such compounds the gap in r²SCAN+U was typically a third of HSE06's."]}}